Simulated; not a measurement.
{"formula": "Sn5SbSe7", "space_group": "Cmcm", "property": "orbital make-up of the electronic states", "method": {"name": "r²SCAN+rVV10, with Löwdin's projections of the states", "program": "our DFT code", "known_error": "In our tests on 61 crystals, our DFT code and VASP agreed within 0.05 eV on a centre and 1 point on a share nine times in ten, but another choice of orbitals often changes a share by 10 to 60% of itself, and typically moves a centre by 0.1 eV, or by 0.3 for an early metal's d and 0.7 for a metal's p."}, "notes": ["Our DFT code projects the states on free atoms' orbitals, made orthogonal by Löwdin's method, and our own script averages over energy, so counts and shares are approximate.", "A shell's centre is the mean energy of the middle 80% of its filled states, over all its element's atoms, and its marks are the means around their 10% and 90% points. Its count includes its share of the bonds, so a formally empty shell has one too.", "Energies are from the Fermi level, and states are counted down to −17 eV. A shell may have gaps between its marks, so its centre is a mean and needn't be a level. Weight in a distant band can pull a mark far out, and the centre too.", "Densities of states are of both spins, and are converged to about 5%, except beside narrow peaks and in dips. Those at the Fermi level are averaged over about 0.1 eV, so beside a steep edge they take in its tail.", "The rest of the states lies in shells that aren't named, such as most elements' outer s, or in no orbital, as between the atoms.", "These states are calculated without spin–orbit coupling, which would split Sb 5p, Se 4p and Sn 5p."], "values": {"filled_shells": {"Sn 5s": {"electrons_per_atom": 1.8, "centre_eV": -6.06, "lower_mark_eV": -9.5, "upper_mark_eV": -0.7}, "Sn 5p": {"electrons_per_atom": 1.8, "centre_eV": null, "lower_mark_eV": null, "upper_mark_eV": -1.4}, "Sb 5s": {"electrons_per_atom": 1.9, "centre_eV": -8.88, "lower_mark_eV": -11.7, "upper_mark_eV": -2.4}, "Sb 5p": {"electrons_per_atom": 2.5, "centre_eV": null, "lower_mark_eV": null, "upper_mark_eV": -1.0}, "Se 4p": {"electrons_per_atom": 4.5, "centre_eV": -3.18, "lower_mark_eV": -6.5, "upper_mark_eV": -1.0}}, "states_at_the_fermi_level_per_eV_per_atom": 0.36, "mean_states_per_eV_per_atom_in_ranges_from_the_fermi_level": {"−1.5 to 0 eV": 0.4, "−0.3 to 0 eV": 0.43, "0 to 0.3 eV": 0.22, "0 to 1.5 eV": 0.23}, "shares_at_the_fermi_level_percent": {"Se 4p": 52, "Sn 5s": 25, "Sn 5p": 12, "Sb 5p": 5, "the rest": 5}, "states_at_the_fermi_level_per_eV_per_atom_of_its_element": {"Sn 5s": 0.24, "Sn 5p": 0.12, "Sb 5s": 0.022, "Sb 5p": 0.23, "Se 4p": 0.35}}, "structure": {"cell": {"a": 4.078, "b": 13.686, "c": 24.798}, "sites": [["Sn", "4a", 0, 0, 0], ["Sn", "8f", 0, 0.2717, 0.0775], ["Sn", "8f", 0, 0.4579, 0.6497], ["Sb", "4c", 0, 0.7927, 0.25], ["Se", "4c", 0, 0.4365, 0.25], ["Se", "8f", 0, 0.0894, 0.6097], ["Se", "8f", 0, 0.1875, 0.1801], ["Se", "8f", 0, 0.3641, 0.538]], "relaxed_in": "r²SCAN+rVV10", "starting_structure": "a calculated one from the Alexandria database"}, "ground_state": {"method": "r²SCAN+rVV10", "program": "our DFT code", "energy_above_hull_meV_per_atom": 62, "magnetic_order": "none"}, "notes_on_the_results": {"notes": ["Part of Sn 5p lies far down, among the s bands, which pull its lower mark down to −13.4 eV, and can pull its centre too, which comes out at −4.63 eV, so neither is given as a value.", "Part of Sb 5p lies far down, among the s bands, which pull its lower mark down to −9.9 eV, and can pull its centre too, which comes out at −3.92 eV, so neither is given as a value.", "Within 1.5 eV of the Fermi level the density of states, per eV and atom and averaged over about 0.1 eV, is highest (0.57) at −0.55 eV. It stays above half of that from −1.23 to +0.08 eV. Within 1.5 eV of the Fermi level it is lowest (0.039) at +0.50 eV."]}, "run_times": {"this_property": ["Our DFT code, r²SCAN+rVV10 single point with density of states (26 atoms, 243 k-points, 867-point k-mesh for the density of states): 7.4 min on 16 vCPUs (Intel Xeon)."]}}